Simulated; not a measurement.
{"formula": "Sr2ZnUO6", "space_group": "P2_1/c", "property": "electronic permittivity and Born charges", "method": {"name": "HSE06 perturbation theory, with the ions held, on the structure from r²SCAN", "program": "dft", "known_error": "In our tests of HSE06 on 19 crystals without moments, the electronic permittivity was typically 2% from the measured one, and at worst 35% too low, but no tested crystal had Pa or a heavier actinide."}, "notes": ["The indices and the reflectance, at normal incidence, hold well below the gap and above the vibrations, and the polarisability is by Clausius and Mossotti's relation. A single permittivity is a mean over directions, and the single index and the reflectance follow from the mean electronic permittivity. The principal indices are listed lowest first, and the birefringence is their spread.", "Tensors have x along a and y in the plane of a and b, and a Born tensor is that of the atom at its site's listed position, with a row for each direction of the field. An element's sites are numbered in the structure's order.", "The structure's stability wasn't tested in HSE06.", "The values leave out spin–orbit coupling.", "The remaining notes are on the crystal's structure and ground state.", "Where empty 5f levels set the gap, that in r²SCAN can be far narrower than a hybrid functional's, and we haven't tested it against measurement.", "With spin–orbit coupling a gap in r²SCAN is usually too narrow, so it needn't be nearer the real one than the gap without."], "structure": {"cell": {"a": 5.797, "b": 5.835, "c": 10.01, "beta": 125.14}, "sites": [["Sr", "4e", 0.2407, 0.0356, 0.7484], ["Zn", "2a", 0, 0, 0], ["U", "2d", 0.5, 0, 0.5], ["O", "4e", 0.1769, 0.2097, 0.4618], ["O", "4e", 0.2496, 0.7161, 0.459], ["O", "4e", 0.3279, 0.0189, 0.252]], "relaxed_in": "r²SCAN", "starting_structure": "a calculated one from the Materials Project"}, "values": {"electronic_permittivity": 3.97, "refractive_index": 1.99, "principal_refractive_indices": [1.988, 1.99, 2.003], "birefringence": 0.015, "reflectance_below_the_gap": 0.11, "electronic_polarisability_Å3_per_formula_unit": 16.5, "electronic_permittivity_tensor": [[4.0, 0, 0.02], [0, 3.96, 0], [0.02, 0, 3.96]], "born_charges_e": [{"site": "Sr", "mean": 2.51, "tensor": [[2.56, 0.12, 0.12], [0.15, 2.49, 0.03], [-0.08, 0.12, 2.48]]}, {"site": "Zn", "mean": 3.0, "tensor": [[2.98, 0.23, -0.34], [-0.23, 3.03, 0.02], [0.34, 0.08, 3.0]]}, {"site": "U", "mean": 5.47, "tensor": [[5.52, 0.16, 0.26], [-0.02, 5.39, -0.13], [-0.1, -0.08, 5.49]]}, {"site": "O1", "mean": -2.25, "tensor": [[-2.86, 1.0, -0.21], [1.03, -2.31, 0.18], [-0.23, 0.11, -1.56]]}, {"site": "O2", "mean": -2.25, "tensor": [[-2.3, -1.05, -0.24], [-1.03, -2.91, -0.35], [-0.25, -0.27, -1.55]]}, {"site": "O3", "mean": -2.25, "tensor": [[-1.65, 0.02, 0.37], [0.09, -1.47, 0.16], [0.43, 0.15, -3.62]]}]}, "ground_state": {"method": "r²SCAN", "program": "dft", "energy_above_hull_meV_per_atom": 35, "magnetic_order": "none"}, "run_times": {"this_property": ["HSE06 single point (20 atoms, 18 k-points): 59 s on 16 vCPUs (Intel Xeon).", "HSE06 DFPT permittivity and Born charges with their ground state (20 atoms, 18 k-points): 9.8 min on 16 vCPUs (Intel Xeon).", "Together these used 2.9 vCPU-hours."]}}